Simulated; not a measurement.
{"formula": "Ba4Ti11O26", "space_group": "P1", "property": "electric field gradients and quadrupole couplings", "method": {"name": "r²SCAN", "program": "dft", "known_error": "In our tests on 74 crystals, 83 quadrupole couplings of various elements lay typically 10% from the measured ones, and within 25% four times in five, though small ones can be far off."}, "notes": ["The gradients are for atoms at rest. Vzz is the tensor's principal value of largest size. A coupling is the size of eQVzz/h, for the isotope's tabulated quadrupole moment Q (Stone, IAEA, INDC(NDS)-0833, 2021). A site's number counts its element's sites in the structure's order.", "The remaining notes are on the crystal's structure and ground state.", "In a wide-gap oxide of Ti, V, Nb, Ta, Mo or W, the gap in r²SCAN is typically 0 to 15% below the measured edge of absorption, by our tests."], "caution": "Some of these results are doubtful; see the notes after them.", "structure": {"cell": {"a": 7.769, "b": 7.886, "c": 9.938, "alpha": 91.8, "beta": 113.01, "gamma": 104.22}, "sites": [["Ba", "1a", 0, 0, 0], ["Ba", "1a", 0.1627, 0.798, 0.4339], ["Ba", "1a", 0.5135, 0.9904, 0.0004], ["Ba", "1a", 0.6832, 0.7987, 0.4357], ["Ti", "1a", 0.041, 0.5591, 0.7904], ["Ti", "1a", 0.1557, 0.2394, 0.6748], ["Ti", "1a", 0.2349, 0.6603, 0.127], ["Ti", "1a", 0.3424, 0.4285, 0.4612], ["Ti", "1a", 0.3741, 0.3995, 0.0114], ["Ti", "1a", 0.4549, 0.1422, 0.3256], ["Ti", "1a", 0.5479, 0.5709, 0.7954], ["Ti", "1a", 0.6503, 0.2376, 0.6721], ["Ti", "1a", 0.843, 0.4253, 0.4583], ["Ti", "1a", 0.8507, 0.4028, 0.0109], ["Ti", "1a", 0.9528, 0.1406, 0.3227], ["O", "1a", 0.0328, 0.0519, 0.5282], ["O", "1a", 0.0934, 0.3872, 0.4763], ["O", "1a", 0.1059, 0.4229, 0.9874], ["O", "1a", 0.1617, 0.7554, 0.9326], ["O", "1a", 0.2218, 0.1618, 0.8493], ["O", "1a", 0.2239, 0.1773, 0.3409], ["O", "1a", 0.2826, 0.4999, 0.803], ["O", "1a", 0.3049, 0.5651, 0.3143], ["O", "1a", 0.3487, 0.9048, 0.2291], ["O", "1a", 0.3955, 0.2408, 0.1456], ["O", "1a", 0.4095, 0.3001, 0.6545], ["O", "1a", 0.4582, 0.6211, 0.115], ["O", "1a", 0.4684, 0.6308, 0.6014], ["O", "1a", 0.5314, 0.0482, 0.524], ["O", "1a", 0.5847, 0.3776, 0.4704], ["O", "1a", 0.5935, 0.4145, 0.9676], ["O", "1a", 0.6493, 0.78, 0.89], ["O", "1a", 0.7216, 0.1649, 0.8478], ["O", "1a", 0.7217, 0.1772, 0.3461], ["O", "1a", 0.7829, 0.4999, 0.8015], ["O", "1a", 0.812, 0.5632, 0.3306], ["O", "1a", 0.8547, 0.9266, 0.2346], ["O", "1a", 0.8853, 0.2496, 0.1446], ["O", "1a", 0.9158, 0.3058, 0.6661], ["O", "1a", 0.973, 0.6416, 0.6161], ["O", "1a", 0.982, 0.6253, 0.115]], "relaxed_in": "r²SCAN", "starting_structure": "a calculated one from the Materials Project"}, "values": {"sites": {"Ba1": {"Vzz_1e21_V_per_m2": 10.0, "asymmetry": 0.64, "isotope": "137Ba", "quadrupole_coupling_size_MHz": 57.2, "highest_NQR_line_MHz": 30.5}, "Ba2": {"Vzz_1e21_V_per_m2": 9.41, "asymmetry": 0.37, "isotope": "137Ba", "quadrupole_coupling_size_MHz": 53.7, "highest_NQR_line_MHz": 27.4}, "Ba3": {"Vzz_1e21_V_per_m2": 10.5, "asymmetry": 0.63, "isotope": "137Ba", "quadrupole_coupling_size_MHz": 59.7, "highest_NQR_line_MHz": 31.8}, "Ba4": {"Vzz_1e21_V_per_m2": 9.23, "asymmetry": 0.44, "isotope": "137Ba", "quadrupole_coupling_size_MHz": 52.7, "highest_NQR_line_MHz": 27.2}, "Ti1": {"Vzz_1e21_V_per_m2": -4.45, "asymmetry": 0.19, "Vzz_axis": "at 44° to its shortest bond (to O)", "isotope": "49Ti", "quadrupole_coupling_size_MHz": 26.6, "highest_NQR_line_MHz": 5.68}, "Ti2": {"Vzz_1e21_V_per_m2": -5.87, "asymmetry": 0.13, "Vzz_axis": "at 40° to its shortest bond (to O)", "isotope": "49Ti", "quadrupole_coupling_size_MHz": 35.1, "highest_NQR_line_MHz": 7.5}, "Ti3": {"Vzz_1e21_V_per_m2": -6.58, "asymmetry": 0.34, "Vzz_axis": "along a (towards a neighbouring O)", "isotope": "49Ti", "quadrupole_coupling_size_MHz": 39.3, "highest_NQR_line_MHz": 8.32}, "Ti4": {"Vzz_1e21_V_per_m2": -1.79, "asymmetry": 0.53, "Vzz_axis": "at 43° to its shortest bond (to O)", "isotope": "49Ti", "quadrupole_coupling_size_MHz": 10.7, "highest_NQR_line_MHz": 2.22}, "Ti5": {"Vzz_1e21_V_per_m2": 3.9, "asymmetry": 0.79, "Vzz_axis": "at 65° to its shortest bond (to O)", "isotope": "49Ti", "quadrupole_coupling_size_MHz": 23.3, "highest_NQR_line_MHz": 4.66}, "Ti6": {"Vzz_1e21_V_per_m2": 1.42, "asymmetry": 0.12, "Vzz_axis": "towards a neighbouring O", "isotope": "49Ti", "quadrupole_coupling_size_MHz": 8.47, "highest_NQR_line_MHz": 1.81}, "Ti7": {"Vzz_1e21_V_per_m2": -4.25, "asymmetry": 0.86, "Vzz_axis": "towards a neighbouring O", "isotope": "49Ti", "quadrupole_coupling_size_MHz": 25.4, "highest_NQR_line_MHz": 5.01}, "Ti8": {"Vzz_1e21_V_per_m2": -5.89, "asymmetry": 0.26, "Vzz_axis": "at 35° to its shortest bond (to O)", "isotope": "49Ti", "quadrupole_coupling_size_MHz": 35.2, "highest_NQR_line_MHz": 7.48}, "Ti9": {"Vzz_1e21_V_per_m2": -6.63, "asymmetry": 0.27, "Vzz_axis": "towards a neighbouring O", "isotope": "49Ti", "quadrupole_coupling_size_MHz": 39.6, "highest_NQR_line_MHz": 8.43}, "Ti10": {"Vzz_1e21_V_per_m2": 3.73, "asymmetry": 0.84, "Vzz_axis": "at 67° to its shortest bond (to O)", "isotope": "49Ti", "quadrupole_coupling_size_MHz": 22.3, "highest_NQR_line_MHz": 4.42}, "Ti11": {"Vzz_1e21_V_per_m2": -4.29, "asymmetry": 0.03, "Vzz_axis": "towards a neighbouring O", "isotope": "49Ti", "quadrupole_coupling_size_MHz": 25.6, "highest_NQR_line_MHz": 5.49}, "O1": {"Vzz_1e21_V_per_m2": -1.04, "asymmetry": 0.94, "isotope": "17O", "quadrupole_coupling_size_MHz": 0.644, "highest_NQR_line_MHz": 0.172}, "O2": {"Vzz_1e21_V_per_m2": 1.95, "asymmetry": 0.53, "isotope": "17O", "quadrupole_coupling_size_MHz": 1.21, "highest_NQR_line_MHz": 0.345}, "O3": {"Vzz_1e21_V_per_m2": 1.6, "asymmetry": 0.64, "isotope": "17O", "quadrupole_coupling_size_MHz": 0.988, "highest_NQR_line_MHz": 0.278}, "O4": {"Vzz_1e21_V_per_m2": 0.73, "asymmetry": 0.35, "isotope": "17O", "quadrupole_coupling_size_MHz": 0.451, "highest_NQR_line_MHz": 0.132}, "O5": {"Vzz_1e21_V_per_m2": -1.5, "asymmetry": 0.85, "isotope": "17O", "quadrupole_coupling_size_MHz": 0.931, "highest_NQR_line_MHz": 0.252}, "O6": {"Vzz_1e21_V_per_m2": -2.4, "asymmetry": 0.8, "isotope": "17O", "quadrupole_coupling_size_MHz": 1.49, "highest_NQR_line_MHz": 0.407}, "O7": {"Vzz_1e21_V_per_m2": 2.08, "asymmetry": 0.56, "isotope": "17O", "quadrupole_coupling_size_MHz": 1.29, "highest_NQR_line_MHz": 0.367}, "O8": {"Vzz_1e21_V_per_m2": 1.27, "asymmetry": 0.34, "isotope": "17O", "quadrupole_coupling_size_MHz": 0.787, "highest_NQR_line_MHz": 0.231}, "O9": {"Vzz_1e21_V_per_m2": -1.71, "asymmetry": 0.63, "isotope": "17O", "quadrupole_coupling_size_MHz": 1.06, "highest_NQR_line_MHz": 0.298}, "O10": {"Vzz_1e21_V_per_m2": 1.69, "asymmetry": 0.14, "isotope": "17O", "quadrupole_coupling_size_MHz": 1.04, "highest_NQR_line_MHz": 0.312}, "O11": {"Vzz_1e21_V_per_m2": 3.1, "asymmetry": 0.6, "isotope": "17O", "quadrupole_coupling_size_MHz": 1.92, "highest_NQR_line_MHz": 0.542}, "O12": {"Vzz_1e21_V_per_m2": 1.38, "asymmetry": 0.71, "isotope": "17O", "quadrupole_coupling_size_MHz": 0.856, "highest_NQR_line_MHz": 0.238}, "O13": {"Vzz_1e21_V_per_m2": 1.59, "asymmetry": 0.89, "isotope": "17O", "quadrupole_coupling_size_MHz": 0.981, "highest_NQR_line_MHz": 0.264}, "O14": {"Vzz_1e21_V_per_m2": 1.02, "asymmetry": 0.51, "isotope": "17O", "quadrupole_coupling_size_MHz": 0.633, "highest_NQR_line_MHz": 0.181}, "O15": {"Vzz_1e21_V_per_m2": -1.81, "asymmetry": 0.64, "isotope": "17O", "quadrupole_coupling_size_MHz": 1.12, "highest_NQR_line_MHz": 0.314}, "O16": {"Vzz_1e21_V_per_m2": -3.11, "asymmetry": 0.42, "isotope": "17O", "quadrupole_coupling_size_MHz": 1.92, "highest_NQR_line_MHz": 0.558}, "O17": {"Vzz_1e21_V_per_m2": 1.86, "asymmetry": 0.84, "isotope": "17O", "quadrupole_coupling_size_MHz": 1.15, "highest_NQR_line_MHz": 0.313}, "O18": {"Vzz_1e21_V_per_m2": -1.41, "asymmetry": 0.84, "isotope": "17O", "quadrupole_coupling_size_MHz": 0.873, "highest_NQR_line_MHz": 0.237}, "O19": {"Vzz_1e21_V_per_m2": -3.35, "asymmetry": 0.53, "isotope": "17O", "quadrupole_coupling_size_MHz": 2.07, "highest_NQR_line_MHz": 0.593}, "O20": {"Vzz_1e21_V_per_m2": 2.22, "asymmetry": 0.48, "isotope": "17O", "quadrupole_coupling_size_MHz": 1.37, "highest_NQR_line_MHz": 0.395}, "O21": {"Vzz_1e21_V_per_m2": -3.29, "asymmetry": 0.21, "isotope": "17O", "quadrupole_coupling_size_MHz": 2.04, "highest_NQR_line_MHz": 0.605}, "O22": {"Vzz_1e21_V_per_m2": -3.91, "asymmetry": 0.31, "isotope": "17O", "quadrupole_coupling_size_MHz": 2.42, "highest_NQR_line_MHz": 0.713}, "O23": {"Vzz_1e21_V_per_m2": -1.82, "asymmetry": 0.91, "isotope": "17O", "quadrupole_coupling_size_MHz": 1.13, "highest_NQR_line_MHz": 0.303}, "O24": {"Vzz_1e21_V_per_m2": 3.13, "asymmetry": 0.52, "isotope": "17O", "quadrupole_coupling_size_MHz": 1.94, "highest_NQR_line_MHz": 0.556}, "O25": {"Vzz_1e21_V_per_m2": -1.94, "asymmetry": 0.09, "isotope": "17O", "quadrupole_coupling_size_MHz": 1.2, "highest_NQR_line_MHz": 0.36}, "O26": {"Vzz_1e21_V_per_m2": 1.63, "asymmetry": 0.58, "isotope": "17O", "quadrupole_coupling_size_MHz": 1.01, "highest_NQR_line_MHz": 0.287}}}, "ground_state": {"method": "r²SCAN", "program": "dft", "energy_above_hull_meV_per_atom": 35, "magnetic_order": "none"}, "notes_on_the_results": {"notes": ["Where the asymmetry is near 1, Vzz's sign and axis say little.", "The remaining notes are on the crystal's structure and ground state.", "Another structure of this formula, one from the Materials Project in space group P1 too but with its atoms arranged differently, lies 12 meV per atom below the crystal."]}, "run_times": {"this_property": ["r²SCAN single point with electric field gradients (41 atoms, 80 k-points): 76 s on 16 vCPUs (AMD EPYC)."]}}